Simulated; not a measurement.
{"formula": "LaCuIn2", "space_group": "I4/mmm", "property": "electric field gradients and quadrupole couplings", "method": {"name": "r²SCAN", "program": "dft", "known_error": "In our tests on 74 crystals, 83 quadrupole couplings of various elements lay typically 10% from the measured ones, and within 25% four times in five, though small ones can be far off."}, "notes": ["The gradients are for atoms at rest. Vzz is the tensor's principal value of largest size. A coupling is the size of eQVzz/h, for the isotope's tabulated quadrupole moment Q (Stone, IAEA, INDC(NDS)-0833, 2021). A site's number counts its element's sites in the structure's order.", "Spin–orbit coupling is left out, which can move the gradients at and beside In. In our tests it moved some heavy elements' by next to nothing, and Bi's in Bi₂Se₃ by over half.", "At La, In1 and In2, a coarser mesh of k-points may change the gradient by up to a quarter, or by 0.04 × 10²¹ V/m² where it is small."], "values": {"sites": {"La": {"Vzz_1e21_V_per_m2": 2.48, "asymmetry": 0.0, "isotope": "139La", "quadrupole_coupling_size_MHz": 12.3, "highest_NQR_line_MHz": 2.64}, "Cu": {"Vzz_1e21_V_per_m2": 0.54, "asymmetry": 0.0, "Vzz_axis": "along c", "isotope": "63Cu", "quadrupole_coupling_size_MHz": 2.89, "highest_NQR_line_MHz": 1.44}, "In1": {"Vzz_1e21_V_per_m2": 9.86, "asymmetry": 0.46, "isotope": "115In", "quadrupole_coupling_size_MHz": 184, "highest_NQR_line_MHz": 30.2}, "In2": {"Vzz_1e21_V_per_m2": 7.93, "asymmetry": 0.0, "isotope": "115In", "quadrupole_coupling_size_MHz": 148, "highest_NQR_line_MHz": 24.7}}}, "structure": {"cell": {"a": 4.782, "c": 16.632}, "sites": [["La", "4e", 0, 0, 0.1416], ["Cu", "4d", 0, 0.5, 0.25], ["In", "4c", 0, 0.5, 0], ["In", "4e", 0, 0, 0.3468]], "relaxed_in": "r²SCAN", "starting_structure": "a guess, made by putting other elements into a known structure and scaling its cell"}, "ground_state": {"method": "r²SCAN", "program": "dft", "energy_above_hull_meV_per_atom": 68, "magnetic_order": "none"}, "notes_on_the_results": {"notes": ["By Löwdin's projections, Cu's d orbitals hold 9.73 electrons, and dxy + dx²−y² − (dxz + dyz)/2 − dz² is +0.01, with z along the axis of Vzz. These counts move charge from anions to cations, so they compare only between sites with like neighbours, and to about 0.03 electron. A positive imbalance makes Vzz more positive, but uneven p orbitals, which aren't counted, often outweigh it."]}, "run_times": {"this_property": ["r²SCAN single point with electric field gradients (8 atoms, 2,304 k-points): 13 s on 16 vCPUs (AMD EPYC).", "r²SCAN single point with electric field gradients (8 atoms, 1,125 k-points): 34 s on 4 vCPUs (AMD EPYC).", "r²SCAN single point (8 atoms, 512 k-points): 28 s on 4 vCPUs (Intel Xeon).", "Together these used 7.6 vCPU-minutes."]}}